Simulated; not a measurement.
{"formula": "Sc2Pt2Zn", "space_group": "P4/mbm", "property": "plasma frequency and Fermi velocity", "method": {"name": "r²SCAN", "program": "The DFT code and BoltzTraP2 26.3.1", "known_error": "In our tests on 28 metals, its plasma frequencies missed the measured ones by 13% in the median and were mostly too high, most of all in the magnets Fe and FeSn, at 1.7 and 2.6 times the measured."}, "notes": ["BoltzTraP2 interpolated the bands from 5005 irreducible k-points. The sums over the Fermi surface are at 300 K, without spin–orbit coupling. The plasma frequency is Drude's, unscreened. All electrons are taken to have one mean free path λ, which isn't calculated. Correlations that make electrons heavier are left out."], "values": {"plasma_frequency_eV": 4.37, "rms_fermi_velocity_1e5_m_per_s": 4.37, "resistivity_times_mean_free_path_1e-16_ohm_m2": 12.9, "lowest_plasma_frequency_eV": 3.59, "highest_plasma_frequency_eV": 4.71, "resistivity_times_mean_free_path_along_best_axis_1e-16_ohm_m2": 11.8, "resistivity_times_mean_free_path_along_worst_axis_1e-16_ohm_m2": 15.6}, "structure": {"cell": {"a": 7.227, "c": 3.485}, "sites": [["Sc", "4g", 0.1637, 0.6637, 0], ["Pt", "4h", 0.3604, 0.8604, 0.5], ["Zn", "2b", 0, 0, 0.5]], "relaxed_in": "r²SCAN", "starting_structure": "a calculated one from the Alexandria database"}, "ground_state": {"method": "r²SCAN", "program": "dft", "energy_above_hull_meV_per_atom": 109, "magnetic_order": "none"}, "notes_on_the_results": {"notes": ["The plasma frequency is 4.71 eV in the ab plane and 3.59 along c, with a root mean square of 4.37. On their own k-mesh, these sums have 0.70 states per eV and atom at the Fermi level.", "The resistivity times λ is 11.8 × 10⁻¹⁶ Ω m² in the ab plane and 15.6 along c, with a harmonic mean of 12.9."]}, "run_times": {"this_property": ["r²SCAN single point with band energies (10 atoms, 252 k-points, bands at 54 k-points): 24 s on 4 vCPUs (Intel Xeon).", "r²SCAN single point with band energies, 15 runs (10 atoms, 252 k-points): from 8 s (bands at 285 k-points) to 32 s (bands at 1,001 k-points) on 16 vCPUs, summing to 4.8 min.", "BoltzTraP2, band interpolation and Boltzmann transport, 5 runs (10 atoms, 10 bands): from 7 s (54 irreducible k-points) to 29 s (1,855 irreducible k-points) on 4 vCPUs (AMD EPYC), summing to 62 s.", "BoltzTraP2, band interpolation and Boltzmann transport (10 atoms, 10 bands, 5,005 irreducible k-points): 2.2 min on 32 vCPUs (AMD EPYC).", "Together these used 2.6 vCPU-hours."]}}